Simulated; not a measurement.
{"formula": "In2GeTe", "space_group": "I-42d", "property": "relaxed structure and formation energy", "method": {"name": "r²SCAN+rVV10", "program": "dft", "known_error": "On compounds with a large volume per atom in our tests, it missed measured formation enthalpies by 0.06 eV per atom and volumes by 1.7% on average."}, "notes": ["A learned potential took the relaxation's first steps, and DFT finished it. No distortion of lower symmetry was looked for, except any that an order of spins or orbitals brings, so the crystal may be unstable against one.", "The values with spin–orbit coupling rest on a further run, with no atom moved. All the others leave it out.", "The hull is built from a list of measured and predicted phases of these elements, in the same method. Most of those were relaxed by a learned potential and then loosely by DFT, which in a few left the potential's cell as it was.", "The formation energy is relative to fcc In, diamond Ge and trigonal Te.", "Our list of phases has no other structure of this formula, so none was compared.", "Its two gaps alone don't show whether spin–orbit coupling has inverted the bands.", "With spin–orbit coupling a gap in r²SCAN+rVV10 is usually too narrow, unless the bands are inverted, so it needn't be nearer the real one than the gap without."], "caution": "Some of these results are doubtful; see the notes after them.", "values": {"formation_energy_eV_per_atom": -0.213, "energy_above_hull_meV_per_atom": 6, "cohesive_energy_eV_per_atom": 3.18, "band_gap_eV": 0.24, "gap_is_direct": true, "least_direct_gap_eV": 0.24, "density_g_per_cm3": 5.54, "volume_Å3_per_atom": 32.21, "magnetic_order": "none", "formation_energy_with_spin_orbit_eV_per_atom": -0.212, "band_gap_with_spin_orbit_eV": 0.08, "least_direct_gap_with_spin_orbit_eV": 0.08, "dimensions_of_bonding": 3, "is_polar": false, "nearest_neighbours_Å": {"In–Ge": 2.6, "In–Te": 2.93}, "neighbours": {"In": "2 Ge at 2.60 Å (120° apart) and 2 Te at 2.93 Å", "Ge": "4 In at 2.60 Å [tetrahedron, angles 105 to 112°]", "Te": "4 In at 2.93 Å [TeIn₄ tetrahedron, angles 107 to 114°]"}, "lowest_mixture_of_other_formulas": [{"formula": "In4Te3", "space_group": "Pnnm", "share_of_atoms": 0.583, "formation_energy_eV_per_atom": -0.377, "structure_is_from": "the Materials Project"}, {"formula": "Ge", "share_of_atoms": 0.25}, {"formula": "In", "share_of_atoms": 0.167}], "energy_above_that_mixture_meV_per_atom": 6}, "structure": {"cell": {"a": 6.358, "c": 12.748}, "sites": [["In", "8d", 0.206, 0.25, 0.125], ["Ge", "4a", 0, 0, 0], ["Te", "4b", 0, 0, 0.5]], "relaxed_in": "r²SCAN+rVV10", "before_relaxation": {"source": "a calculated one from the Alexandria database", "space_group": "I-42d", "cell": {"a": 6.469, "c": 12.986}, "sites": [["In", "8d", 0.2074, 0.25, 0.125], ["Ge", "4a", 0, 0, 0], ["Te", "4b", 0, 0, 0.5]]}}, "notes_on_the_results": {"notes": ["With a gap as narrow as this crystal's, r²SCAN+rVV10 can put the wrong valley lowest, as it does in Ge.", "The relaxed crystal is itself among the listed phases, one from Alexandria.", "No moments survive from a start with parallel spins.", "The band gap is direct, at Γ.", "In r²SCAN+rVV10, a gap as narrow as this crystal's is often half the real one, or less."]}, "run_times": {"relaxation_and_ground_state": ["The learned potential PET-MAD, first guess at the structure, which DFT may not use (8 atoms): 13 s on 4 vCPUs (AMD EPYC).", "r²SCAN+rVV10 single point, 5 runs (8 atoms): from 12 s (75 k-points, light settings) to 34 s (32 k-points, spin-polarised) on 4 vCPUs, summing to 2.1 min.", "r²SCAN+rVV10 relaxation (8 atoms, 75 k-points, 4 steps): 56 s on 4 vCPUs (AMD EPYC).", "r²SCAN+rVV10 single point with band energies (8 atoms, 5×5×5 k-mesh, bands at 61 k-points): 19 s on 16 vCPUs (Intel Xeon).", "r²SCAN+rVV10 single point with band energies, 3 runs (8 atoms, 5×5×5 k-mesh): from 25 s (bands at 11 k-points) to 62 s (bands at 14 k-points) on 4 vCPUs (Intel Xeon), summing to 2.0 min.", "r²SCAN+rVV10+SOC single point with band energies, 2 runs (8 atoms, 75 k-points): 26 s (bands at 8 k-points) and 95 s (with a search for the band edges) on 16 vCPUs.", "Together these used 58 vCPU-minutes."]}}